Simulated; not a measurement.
{"formula": "Cs2HgCl4", "space_group": "Pnma", "property": "relaxed structure and ground state", "method": {"name": "HSEsol", "program": "dft", "in_general": "The crystal is relaxed with density functional theory in a plane-wave PAW code, using HSEsol, a hybrid of PBEsol with a quarter of exact exchange at short range, with spin. DFT starts from a learned potential's guess (PET-MAD or PET-OMat) where that lies near the starting structure, and from the starting structure too where the guess goes far. A few collinear magnetic orders are tried wherever a moment survives, and the relaxation keeps the starting symmetry unless such an order lowers it. All this is at 0 K, for perfectly ordered crystals, without zero-point energy, spin–orbit coupling, a Hubbard U or long-range dispersion forces. Here r²SCAN relaxes each crystal first and searches its magnetic orders. HSEsol then relaxes it again on a coarser k-mesh, and its energy is corrected to the usual mesh by the change that r²SCAN shows between the two. In HSE06, where we tested it, that leaves an error of about 2 meV per atom in an insulator, and up to 20 in a metal. Where both functionals give a crystal no moments and a gap of over 0.15 eV, and r²SCAN shows that the coarser mesh displaces its structure, that is corrected in the same way.", "caveats": ["HSEsol keeps HSE06's screening length, which HSE06's authors chose partly by its agreement with 13 solids' measured band gaps, and this crystal may have been among them."]}, "values": {"volume_Å3_per_atom": 35.81, "density_g_per_cm3": 4.03, "formation_energy_eV_per_atom": -1.578, "band_gap_eV": 4.36, "least_direct_gap_eV": 4.36, "magnetic_order": "none"}, "structure": {"cell": {"a": 9.765, "b": 7.493, "c": 13.706}, "sites": [["Cs", "4c", 0.0167, 0.25, 0.1803], ["Cs", "4c", 0.3854, 0.25, 0.9317], ["Hg", "4c", 0.2881, 0.25, 0.574], ["Cl", "4c", 0.0362, 0.25, 0.9215], ["Cl", "4c", 0.1809, 0.25, 0.4069], ["Cl", "8d", 0.174, 0.512, 0.6494]], "relaxed_in": "HSEsol", "starting_structure": "a calculated one from the Materials Project", "before_relaxation": {"space_group": "Pnma", "cell": {"a": 9.948, "b": 7.573, "c": 13.672}, "sites": [["Cs", "4c", 0.0157, 0.25, 0.1773], ["Cs", "4c", 0.3851, 0.25, 0.9252], ["Hg", "4c", 0.2881, 0.25, 0.5756], ["Cl", "4c", 0.0354, 0.25, 0.9144], ["Cl", "4c", 0.1788, 0.25, 0.4069], ["Cl", "8d", 0.1754, 0.5139, 0.6519]]}}, "notes_on_the_results": {"notes": ["Relaxed Cs₂HgCl₄: space group Pnma, 28 atoms in the primitive cell, 35.81 Å³ per atom, 4.03 g/cm³", "Neighbours: Cs1 has 9 Cl (7 at 3.48 to 3.55 and 2 at 4.03 Å). Cs2 has 8 Cl at 3.41 to 3.82 Å. Hg has 4 Cl (1 at 2.42, 2 at 2.48 and 1 at 2.52 Å) [HgCl₄ tetrahedron, angles 101 to 116°]. Cl1 has 1 Hg at 2.42 Å and 4 Cs (1 at 3.41, 1 at 3.55 and 2 at 4.03 Å). Cl2 has 1 Hg at 2.52 Å and 5 Cs at 3.49 to 3.82 Å. Cl3 has 1 Hg at 2.48 Å and 4 Cs at 3.48 to 3.61 Å. The shortest Cs–Hg distance is 3.93 Å.", "Formation energy: −1.578 eV per atom, from bcc Cs (space group Im-3m), solid Hg (space group R-3m) and Cl₂ molecules.", "Magnetism: no moments.", "r²SCAN had relaxed the crystal to 36.67 Å³ per atom.", "Band gap (HSEsol): 4.36 eV, direct, at Γ. On this structure r²SCAN's gap is 3.61 eV, and direct."]}, "run_times": {"this_calculation": ["The learned potential PET-MAD, first guess at the structure, which DFT may not use (28 atoms): 12 s on 4 vCPUs (AMD EPYC).", "r²SCAN single point, 2 runs (28 atoms): 11 s (4 k-points) and 66 s (12 k-points, spin-polarised) on 4 vCPUs.", "r²SCAN single point (28 atoms, 54 k-points): 19 s on 16 vCPUs (Intel Xeon).", "r²SCAN relaxation, 2 runs (28 atoms): 16 s (12 k-points, 7 steps) and 17 s (54 k-points, 2 steps) on 16 vCPUs (AMD EPYC).", "HSEsol relaxation (28 atoms, 4 k-points, 7 steps): 22 min on 16 vCPUs (Intel Xeon).", "r²SCAN single point with band energies (28 atoms, 12 k-points, bands at 28 k-points): 21 s on 16 vCPUs (Intel Xeon).", "r²SCAN single point with band energies (28 atoms, 12 k-points, bands at 4 k-points): 17 s on 4 vCPUs (AMD EPYC).", "HSEsol single point (28 atoms, 4 k-points): 61 s on 32 vCPUs (Intel Xeon).", "Together these used 6.9 vCPU-hours."]}}